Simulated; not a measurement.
{"material": "P2₁/m MoTe₂(001) on P6₃/mmc Dy(0001)", "family": "joints between two conductors", "design": {"substrate": "Dy", "film": "MoTe2 P2_1/m", "fit": 1}, "method": "One abrupt interface between two stoichiometric slabs in vacuum, at 0 K, with the film strained to the substrate. Indices are on the axes of each space group's standard setting. Each crystal was relaxed beforehand in r²SCAN+rVV10 in VASP. The learned potential PET-MAD ranked its faces and endings, and with D3 chose the arrangement, and but for magnetic metals and some other magnets set the film's thinning and inner displacements and each slab's far face, which DFT holds as they are. r²SCAN+rVV10 in our DFT code (PAW, 480 eV, dipole correction) relaxed up to 6 Å on each side of the interface, and the same atoms of each slab alone, for up to three pairs of endings. The values are those of the pair with the highest work of separation less the cost of its two cuts, which is the potential's less what the bare slabs gain in DFT.", "check_against_measurements": {"summary": "The works were compared with published values for 30 pairs. The 6 pairs of solid elements, whose values rest on estimated surface energies, were 0.27 J/m² off (root mean square), but the 24 of a metal on a carbide, nitride or boride, mostly measured as liquid drops and then raised by 28% (the median by which the solid metals' calculated surface energies exceed their liquids' measured surface tensions), were 1.3 J/m² too high on average, and their differences hardly beat predicting none (1.15 against 1.26 J/m²). The work functions of 41 faces, nearly all of elements, were 0.31 eV off, and 0.11 eV too low on average. Works between other compounds, and the distance, are unchecked. About a fifth of the library was added after this comparison: most of its magnets, ordered alloys and semimetals, every crystal of over 24 atoms, and those with Pr, Nd or a noble gas.", "properties": {"work of separation": {"bar": "missed, with an error in a change of 1.18 J/m², against a bar of 0.45 and 1.44 for predicting no change", "least_change_taken_as_resolved": "1.45 J/m²"}, "contact potential": {"bar": "missed, with an error in a change of 0.41 eV, against a bar of 0.30 and 0.82 for predicting no change", "least_change_taken_as_resolved": "0.45 eV"}}}, "known_limit": "Where our DFT code holds a lanthanide's 4f shell in the core, it uses pslibrary's PAW files with an added f projector. That projector was set by agreement with VASP, so a repeat in VASP isn't wholly independent.", "warnings": ["The 4f electrons of Dy are held in the core, as for a trivalent atom, by pslibrary's PAW files with an added f projector that was set by agreement with VASP.", "Nothing tests how far the two crystals would react in time, or whether this interface could be grown. Other faces, endings or oxygen contents can give very different values."], "caution": "Some of these results are doubtful; see the notes after them.", "substrate": {"formula": "Dy", "space_group": "P6_3/mmc", "lattice_lengths_A": [3.62, 3.62, 5.563], "face": "(0001)", "cells_in_the_ending": 1, "outer_planes_before_relaxing": "Dy, Dy at 2.8 Å", "bare_work_function_eV": 3.35}, "film": {"formula": "MoTe2", "space_group": "P2_1/m", "lattice_lengths_A": [6.331, 3.497, 14.167], "face": "(001)", "cells_in_the_ending": 1, "outer_planes_before_relaxing": "Te, Te at 0.6 Å, Mo₂ at 2.1 Å", "on_the_relaxed_bare_face": "each element's outermost atom lies at a depth of 0.0 Å for Te and 1.9 Å for Mo", "note": "The lattice lengths are the unstrained crystal's, and the bare levels the strained film's.", "bare_work_function_eV": 4.79}, "fit": "2 cells of MoTe₂(001) on 4 of Dy(0001), with [1-10] along [11-20], in 45.4 Å² and 44 atoms; the film is strained by +3.5% and −1.0% in the plane and −2.1% along its normal", "values": {"work_of_separation_J_per_m2": 2.31, "shortest_distance_across_A": 2.98, "contact_potential_eV": 1.44}, "standard_errors": {"contact_potential_eV": 0.01}, "definitions": {"work_of_separation_J_per_m2": "The energy to part the interface into two relaxed slabs, with the film still strained.", "shortest_distance_across_A": "The shortest distance between an atom of the substrate and one of the film.", "contact_potential_eV": "The film's work function less the substrate's, on the bare faces that join.", "standard_errors": "Rough allowances for tied endings, a field in a slab, charge in r²SCAN's bands or a semimetal's gap on the k-mesh. They aren't statistical, and leave out the method's own error."}, "search": ["the learned potential PET-MAD, with D3's dispersion, relaxed 32 placings of 2 pairs of endings, and has a work of separation of 2.48 J/m² for this one", "Dy ends, before relaxing and in one cell of its face, in Dy, Dy at 2.8 Å", "MoTe₂ ends, before relaxing and in one cell of its face, in Te, Te at 0.6 Å, Mo₂ at 2.1 Å", "the potential has no spin, and was given Y in place of Dy"], "other_endings": ["in the same DFT with MoTe₂ ending in another arrangement of the same planes, which ranks 0.01 J/m² behind: contact potential +1.46 eV and work of separation 2.31 J/m², with a bare work function of 4.80 eV for MoTe₂ and Te–Dy nearest across (its joined cell's furthest atom, of Te, moved 0.26 Å)", "another pair of endings ties with the first, in this ranking or in the potential's alone, so its values could have come first"], "bonding": "shortest distance across 2.98 Å (Te–Dy, the film's atom first); contacts within 1.17 times their covalent radii and 0.7 Å of both atoms' shortest: Te–Dy 26.4 per nm² at 2.98–3.34 Å", "structure": {"cell_A": [[7.24, 0.0, 0.0], [-3.62, 6.27, 0.0], [0.0, 0.0, 38.4]], "symbols": "Dy Dy Dy Dy Dy Dy Dy Dy Dy Dy Dy Dy Dy Dy Dy Dy Dy Dy Dy Dy Te Te Mo Mo Te Te Te Te Mo Mo Te Te Te Te Mo Mo Te Te Te Te Mo Mo Te Te", "substrate_atoms": 20, "positions_from_the_learned_potential_A": [[1.81, 1.03, 7.1], [0.0, 2.09, 9.84], [1.81, 1.04, 12.7], [0.01, 2.1, 15.6], [1.9, 1.11, 18.4], [0.0, 4.17, 7.1], [-1.81, 5.22, 9.84], [-0.0, 4.18, 12.7], [-1.81, 5.23, 15.61], [0.01, 4.18, 18.49], [5.43, 1.03, 7.1], [3.62, 2.09, 9.84], [5.43, 1.04, 12.7], [3.62, 2.09, 15.53], [5.37, 1.04, 18.31], [3.62, 4.17, 7.1], [1.81, 5.22, 9.84], [3.62, 4.18, 12.7], [1.78, 5.22, 15.57], [3.53, 4.11, 18.32], [3.21, 1.89, 31.3], [-0.39, 1.9, 30.72], [3.58, 0.01, 29.37], [4.63, 2.7, 29.16], [1.34, 0.81, 27.86], [4.99, 0.82, 27.24], [-1.9, 5.23, 24.47], [3.66, 2.08, 23.82], [1.59, 0.72, 22.44], [5.86, 1.06, 22.36], [3.69, 0.0, 20.83], [5.28, 3.08, 20.6], [1.4, 5.02, 31.3], [-2.2, 5.03, 30.72], [1.77, 3.14, 29.37], [2.82, 5.83, 29.16], [-0.47, 3.94, 27.86], [3.18, 3.96, 27.24], [0.09, 2.14, 24.28], [1.69, 5.25, 24.0], [-0.47, 4.16, 22.48], [3.77, 4.52, 22.39], [1.73, 3.15, 20.94], [-3.58, 6.27, 20.39]], "relaxed_positions_A": [[1.81, 1.03, 7.1], [0.0, 2.09, 9.84], [1.81, 1.04, 12.7], [0.02, 2.1, 15.52], [1.91, 1.12, 18.32], [0.0, 4.17, 7.1], [-1.81, 5.22, 9.84], [0.0, 4.18, 12.7], [-1.8, 5.23, 15.53], [0.02, 4.19, 18.41], [5.43, 1.03, 7.1], [3.62, 2.09, 9.84], [5.43, 1.04, 12.7], [3.62, 2.09, 15.45], [5.37, 1.04, 18.24], [3.62, 4.17, 7.1], [1.81, 5.22, 9.84], [3.62, 4.18, 12.7], [1.79, 5.21, 15.48], [3.54, 4.12, 18.24], [3.12, 1.85, 31.4], [-0.48, 1.85, 30.82], [3.49, -0.03, 29.47], [4.54, 2.66, 29.26], [1.25, 0.76, 27.96], [4.9, 0.78, 27.33], [-1.89, 5.24, 24.45], [3.65, 2.09, 23.76], [1.5, 0.74, 22.44], [5.86, 1.08, 22.33], [3.66, -0.01, 20.82], [5.3, 3.09, 20.53], [1.31, 4.98, 31.4], [-2.29, 4.99, 30.82], [1.68, 3.1, 29.47], [2.73, 5.79, 29.26], [-0.56, 3.9, 27.96], [3.09, 3.91, 27.33], [0.06, 2.12, 24.31], [1.7, 5.23, 23.94], [-0.49, 4.09, 22.48], [3.82, 4.54, 22.35], [1.75, 3.17, 20.89], [-3.59, 6.28, 20.34]], "largest_force_eV_per_A": 0.047}, "notes_on_the_results": {"warnings": ["MoTe₂ has few states at its Fermi level, which its faces, strain or doping can therefore move, and it's calculated without spin–orbit coupling."]}, "run_times": ["structure search with the learned potential PET-MAD and D3 (44 atoms): 82 s on 16 vCPUs (AMD EPYC).", "r²SCAN+rVV10 relaxation of a slab in our DFT code, 5 runs (20 to 44 atoms): 120 to 314 s each on 16 vCPUs (Intel Xeon).", "r²SCAN+rVV10 single point of a slab in our DFT code, 5 runs (20 to 44 atoms): 125 to 643 s each on 16 vCPUs (Intel Xeon)."]}